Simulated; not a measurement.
{"formula": "LaSc2Co9", "space_group": "R-3m", "property": "electric field gradients and quadrupole couplings", "method": {"name": "r²SCAN", "program": "dft", "known_error": "In our tests on 74 crystals, none a known magnet or with a U, 83 quadrupole couplings lay typically 10% from the measured ones, but small ones can be far off, and in four salts with nearly degenerate d orbitals Fe's Mössbauer splittings were mostly 1.6 to 3 times too large."}, "notes": ["The gradients are for atoms at rest. Vzz is the tensor's principal value of largest size. A coupling is the size of eQVzz/h, for the isotope's tabulated quadrupole moment Q (Stone, IAEA, INDC(NDS)-0833, 2021). A site's number counts its element's sites in the structure's order.", "The gradients are those of the magnetic state, whose order, uneven filling of the orbitals or slight distortion can give a site a gradient or an asymmetry that the structure's symmetry forbids. Where it makes a site's atoms differ, the largest is given. An NQR line leaves out the hyperfine field of that order, which would split it.", "The remaining notes are on the crystal's structure and ground state.", "r²SCAN puts the magnetic metals Cr, Fe and Co too low in energy beside many of their compounds, so one that has been made can seem unstable, most of all where that element is among its competing phases.", "r²SCAN can give a metal moments that are too large, or that the real one lacks, and can choose the wrong order."], "caution": "Some of these results are doubtful; see the notes after them.", "values": {"sites": {"La": {"Vzz_1e21_V_per_m2": 6.16, "asymmetry": 0.0, "isotope": "139La", "quadrupole_coupling_size_MHz": 30.7, "highest_NQR_line_MHz": 6.58}, "Sc": {"Vzz_1e21_V_per_m2": 0.59, "asymmetry": 0.0, "Vzz_axis": "along c", "isotope": "45Sc", "quadrupole_coupling_size_MHz": 3.15, "highest_NQR_line_MHz": 0.675}, "Co1": {"Vzz_1e21_V_per_m2": -1.62, "asymmetry": 0.0, "isotope": "59Co", "quadrupole_coupling_size_MHz": 16.4, "highest_NQR_line_MHz": 3.52}, "Co2": {"Vzz_1e21_V_per_m2": -2.4, "asymmetry": 0.0, "isotope": "59Co", "quadrupole_coupling_size_MHz": 24.4, "highest_NQR_line_MHz": 5.23}, "Co3": {"Vzz_1e21_V_per_m2": -3.7, "asymmetry": 0.91, "isotope": "59Co", "quadrupole_coupling_size_MHz": 37.6, "highest_NQR_line_MHz": 7.33}}}, "structure": {"cell": {"a": 4.988, "c": 23.505}, "sites": [["La", "3a", 0, 0, 0], ["Sc", "6c", 0, 0, 0.1439], ["Co", "3b", 0, 0, 0.5], ["Co", "6c", 0, 0, 0.3294], ["Co", "18h", 0.1663, 0.8337, 0.2478]], "relaxed_in": "r²SCAN", "starting_structure": "a calculated one from the Alexandria database"}, "ground_state": {"method": "r²SCAN", "program": "dft", "energy_above_hull_meV_per_atom": 40, "magnetic_order": "ferromagnetic"}, "notes_on_the_results": {"notes": ["At La, Co1, Co2 and Co3, a coarser mesh of k-points may change the gradient by up to a quarter, or by 0.04 × 10²¹ V/m² where it is small.", "Where the asymmetry is near 1, Vzz's sign and axis say little."]}, "run_times": {"this_property": ["r²SCAN single point with electric field gradients, 2 runs (12 atoms, spin-polarised): 31 s (500 k-points) and 65 s (1,323 k-points) on 16 vCPUs (AMD EPYC)."]}}